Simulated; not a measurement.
{"material": "amorphous Hf₅₅Zr₂₉Si₁₆ oxide", "family": "amorphous high-κ oxides", "design": {"base": "Hf", "second": "Zr", "second_percent": 29, "third": "Si", "third_percent": 16, "fourth": null, "fourth_percent": 0, "nitrogen": 0}, "nominal_atomic_percent": {"Hf": 18.33, "O": 66.67, "Si": 5.33, "Zr": 9.67}, "method": "One cell of this glass, which learned potentials quenched from the melt and DFT then relaxed. One cell's values scatter about the glass's. Springs kept the hot anions from pairing. So fast a quench leaves more disorder than a real glass has, and the composition may really crystallise or unmix. VASP then calculated the cells in r²SCAN+rVV10 at one k-point, without spin. A cell counts as relaxed if no force is over 0.15 eV/Å. A learned potential proposes how the ions follow a strain or a field, and directions in which it slides are pinned. That can leave one cell's modulus a fifth too high. The moduli are Voigt's averages, an upper bound. Neighbours are counted within 1.32 times the cation's usual distance to its three nearest anions, and their means are over the cations. The mean bond length averages each kind of bond's median. The formation energy is from the elements' crystals and molecules, whose runs had their own cutoff and k-meshes, with no correction. The electrons' responses are plain r²SCAN's. The spectrum is of independent electrons on a finer mesh, with the empty bands raised by HSE06's shift. Tauc's line is fitted where α is 30,000 to 200,000 per cm, and no gap is given where it ends well below the cells' lowest transitions. The index is at 633 nm, from ε∞ in a finite field, with that spectrum's dispersion.", "check_against_measurements": {"summary": "Against measurements on dense films and bulk glasses of oxides and oxynitrides, this method's mean error, and its root-mean-square error in a change, were: density 1% low and 5% (45 cases); Young's modulus 18% low and 21% (29 cases); index 1% high and 3% (34 cases); dielectric constant κ 3% low and 37% (76 cases); Tauc gap 13% low and 23% (31 cases, and 1 with no value). Over amorphous materials of all sorts, they were 1% high and 2% for 50 bond lengths, and 1% high and 13% for 53 coordination numbers. No formation energy or thermal conductivity was compared.", "properties": {"density": {"bar": "met", "least_change_taken_as_resolved": "12%"}, "Young's modulus": {"bar": "missed, with an error in a change of 21% (23% among films), against a bar of 11% and 64% for predicting no change", "least_change_taken_as_resolved": "26%"}, "refractive index": {"bar": "missed, with an error in a change of 4.1% among films, against a bar of 3.5% and 19% for predicting no change", "least_change_taken_as_resolved": "7%"}, "dielectric constant κ": {"bar": "missed, with an error in a change of 37% (45% among films), against a bar of 15% and 90% for predicting no change", "least_change_taken_as_resolved": "57%"}, "Tauc gap": {"bar": "missed, with an error in a change of 23%, against a bar of 9% and 39% for predicting no change", "least_change_taken_as_resolved": "26%"}, "mean bond length": {"bar": "missed, with an error in a change of 2.7% among films, against a bar of 2% and 22% for predicting no change", "least_change_taken_as_resolved": "4%"}, "mean coordination number": {"bar": "missed, with an error in a change of 13% (15% among films), against a bar of 10% and 69% for predicting no change", "least_change_taken_as_resolved": "17%"}}}, "atoms_in_the_cell": {"Hf": 19, "O": 68, "Si": 5, "Zr": 10}, "density_g_per_cm3": 7.292, "youngs_modulus_gpa": 128.998, "mean_coordination": 5.941, "mean_bond_length_angstrom": 2.066, "formation_energy_ev_per_atom": -3.578, "bulk_modulus_gpa": 95.252, "shear_modulus_gpa": 50.616, "failures": [], "structure_from_the_learned_potential": {"cubic_cell_side_angstrom": 10.807, "positions_angstrom": {"Hf": [[9.714, 9.697, 0.608], [5.178, 6.531, 2.24], [9.333, 0.732, 3.977], [1.691, 4.297, 7.556], [6.121, 5.825, 7.855], [7.216, 9.886, 2.429], [10.414, 6.388, 4.832], [4.507, 2.05, 2.459], [8.055, 2.37, 1.491], [2.405, 4.96, 4.367], [9.139, 7.793, 7.385], [2.479, 4.341, 0.423], [0.233, 7.039, 9.71], [7.316, 9.427, 9.383], [4.593, 7.649, 5.464], [1.515, 9.074, 4.908], [10.638, 4.031, 2.68], [9.315, 4.404, 9.364], [3.889, 9.602, 2.281]], "O": [[5.364, 0.178, 2.212], [0.507, 0.388, 1.216], [6.112, 2.864, 1.399], [1.681, 9.297, 2.68], [3.607, 2.476, 0.597], [7.309, 4.487, 9.182], [9.381, 10.049, 2.577], [1.522, 7.118, 4.044], [1.746, 1.1, 9.212], [9.837, 2.139, 2.614], [0.393, 3.709, 9.264], [3.293, 4.396, 6.207], [0.325, 8.247, 0.568], [7.601, 1.076, 2.946], [6.353, 3.968, 6.767], [2.859, 8.562, 9.017], [3.745, 3.52, 3.69], [10.239, 0.556, 7.076], [2.097, 10.424, 6.478], [7.023, 6.145, 3.237], [1.022, 3.571, 4.101], [0.913, 3.201, 1.052], [5.498, 8.788, 9.881], [2.817, 0.723, 2.56], [10.299, 6.313, 2.688], [1.871, 6.265, 8.338], [10.288, 0.058, 9.792], [5.6, 9.404, 6.101], [8.696, 6.541, 5.914], [1.649, 6.148, 0.043], [7.992, 9.533, 7.236], [3.534, 10.106, 0.267], [7.738, 10.462, 0.483], [0.235, 8.498, 8.205], [0.61, 0.195, 4.066], [9.67, 5.828, 10.777], [1.838, 5.178, 2.329], [7.309, 0.533, 8.926], [6.561, 6.016, 0.721], [4.236, 5.014, 1.181], [7.788, 10.068, 4.658], [4.456, 1.26, 4.674], [2.863, 3.66, 9.207], [8.586, 4.214, 1.839], [8.997, 2.877, 7.817], [9.11, 2.563, 10.54], [0.953, 5.446, 5.932], [7.332, 7.325, 8.284], [3.486, 7.645, 1.68], [6.529, 0.918, 6.444], [0.656, 2.818, 6.779], [6.31, 3.473, 4.205], [8.196, 8.237, 1.537], [4.828, 5.372, 9.274], [9.066, 8.492, 9.736], [9.153, 2.103, 5.395], [3.601, 9.313, 4.441], [4.143, 6.296, 4.017], [9.923, 6.038, 8.263], [6.108, 6.369, 5.812], [4.227, 10.681, 8.565], [9.353, 4.674, 4.347], [2.617, 7.883, 6.316], [5.615, 2.551, 9.479], [5.655, 8.506, 2.717], [4.456, 7.099, 7.498], [4.095, 1.974, 7.205], [10.534, 8.357, 5.604]], "Si": [[2.899, 7.403, 7.86], [7.055, 10.212, 6.087], [4.066, 9.491, 9.697], [10.018, 2.141, 6.735], [1.318, 0.121, 2.58]], "Zr": [[7.413, 4.976, 4.833], [0.754, 10.445, 8.149], [4.089, 0.151, 6.273], [3.724, 1.818, 9.371], [4.798, 3.119, 5.51], [5.728, 4.35, 10.65], [8.41, 6.302, 1.601], [1.486, 7.187, 1.915], [7.005, 2.209, 8.049], [0.255, 1.874, 10.446]]}}, "structure_relaxed_by_dft": {"cubic_cell_side_angstrom": 10.8, "positions_angstrom": {"Hf": [[9.718, 9.694, 0.619], [5.181, 6.52, 2.245], [9.328, 0.723, 3.989], [1.68, 4.303, 7.55], [6.119, 5.829, 7.85], [7.215, 9.865, 2.442], [10.403, 6.382, 4.818], [4.531, 2.046, 2.479], [8.05, 2.34, 1.485], [2.409, 4.955, 4.365], [9.145, 7.786, 7.373], [2.478, 4.338, 0.435], [0.235, 7.045, 9.71], [7.325, 9.409, 9.386], [4.594, 7.647, 5.449], [1.509, 9.067, 4.905], [10.625, 4.018, 2.663], [9.304, 4.408, 9.361], [3.893, 9.594, 2.297]], "O": [[5.374, 0.17, 2.209], [0.503, 0.392, 1.212], [6.115, 2.853, 1.386], [1.682, 9.296, 2.675], [3.613, 2.481, 0.611], [7.3, 4.49, 9.168], [9.387, 10.018, 2.597], [1.514, 7.113, 4.044], [1.738, 1.102, 9.183], [9.823, 2.129, 2.613], [0.389, 3.708, 9.243], [3.286, 4.393, 6.213], [0.34, 8.25, 0.572], [7.602, 1.06, 2.95], [6.355, 3.969, 6.751], [2.861, 8.542, 9.02], [3.734, 3.508, 3.697], [10.208, 0.553, 7.031], [2.086, 10.414, 6.469], [7.022, 6.135, 3.233], [1.007, 3.584, 4.101], [0.903, 3.198, 1.039], [5.498, 8.784, 9.888], [2.828, 0.726, 2.562], [10.298, 6.314, 2.672], [1.869, 6.26, 8.329], [10.278, 0.058, 9.774], [5.59, 9.401, 6.094], [8.69, 6.521, 5.917], [1.65, 6.143, 0.046], [7.979, 9.519, 7.241], [3.53, 10.112, 0.272], [7.76, 10.481, 0.496], [0.245, 8.493, 8.195], [0.613, 0.201, 4.065], [9.669, 5.825, 10.773], [1.845, 5.167, 2.325], [7.305, 0.529, 8.919], [6.554, 6.022, 0.719], [4.241, 5.007, 1.196], [7.783, 10.055, 4.662], [4.461, 1.253, 4.669], [2.858, 3.652, 9.217], [8.583, 4.204, 1.811], [8.995, 2.882, 7.811], [9.102, 2.571, 10.524], [0.944, 5.441, 5.93], [7.324, 7.332, 8.291], [3.497, 7.645, 1.682], [6.526, 0.924, 6.439], [0.656, 2.814, 6.768], [6.29, 3.466, 4.176], [8.175, 8.239, 1.516], [4.816, 5.377, 9.268], [9.082, 8.482, 9.734], [9.126, 2.138, 5.374], [3.585, 9.305, 4.439], [4.134, 6.283, 4.014], [9.914, 6.036, 8.26], [6.111, 6.373, 5.803], [4.22, 10.667, 8.556], [9.343, 4.677, 4.324], [2.615, 7.879, 6.304], [5.606, 2.554, 9.47], [5.651, 8.493, 2.771], [4.459, 7.085, 7.478], [4.093, 1.977, 7.201], [10.518, 8.353, 5.606]], "Si": [[2.9, 7.395, 7.848], [7.044, 10.207, 6.093], [4.061, 9.483, 9.696], [10.002, 2.15, 6.712], [1.321, 0.132, 2.578]], "Zr": [[7.406, 4.962, 4.84], [0.736, 10.443, 8.124], [4.074, 0.151, 6.278], [3.716, 1.817, 9.385], [4.792, 3.113, 5.511], [5.718, 4.352, 10.644], [8.407, 6.294, 1.599], [1.493, 7.186, 1.914], [7.004, 2.21, 8.053], [0.249, 1.873, 10.419]]}}, "run_times": ["melt and quench on the learned potential PET-MAD-S 1.6 (with VASP's single points, to correct its pressure), 6 runs (99 to 102 atoms): 8,318 to 9,343 s each on 4 vCPUs (AMD EPYC).", "r²SCAN+rVV10 relaxation in VASP, 6 runs (99 to 102 atoms): 233 to 593 s each on 16 vCPUs (AMD EPYC, Intel Xeon).", "r²SCAN response to a field in VASP, 4 runs (99 to 102 atoms): 880 to 2,900 s each on 16 vCPUs (AMD EPYC, Intel Xeon).", "r²SCAN+rVV10 force constants in VASP, 4 runs (99 to 102 atoms): 787 to 856 s each on 16 vCPUs (AMD EPYC).", "r²SCAN+rVV10 elastic constants in VASP, 6 runs (99 to 102 atoms): 743 to 1,085 s each on 16 vCPUs (AMD EPYC, Intel Xeon).", "HSE06 levels in VASP, 4 runs (99 to 102 atoms): 174 to 294 s each on 16 vCPUs (AMD EPYC, Intel Xeon).", "r²SCAN optical spectrum in VASP, 4 runs (99 to 102 atoms): 533 to 935 s each on 16 vCPUs (AMD EPYC, Intel Xeon)."]}